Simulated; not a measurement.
{"series": "F on the dangling bonds in a stack of HfSiO₄ on Si(001)", "what_changes": "the site", "about": "These values are gathered from the members' own records, and the series may have further members that aren't given here. A pair of members is compared in the methods that have both. The methods disagree on it if two put it in opposite orders, each by more than any stated margin, and it's otherwise too close to tell if one is within that margin. Signs are counted likewise. A percentage is null where the mean size is within the margin. Agreement between methods doesn't show that they're right.", "quantities": [{"quantity": "the binding energy against the free atoms or radicals, in eV, with the Fermi level at mid-gap in Si", "methods_and_checks": ["Plane-wave PAW DFT, with waves that fade out about a cutoff of 510 eV and end at 561, the one k-point (¼, ¼, ¼) and 0.01 eV of Gaussian smearing. The meta-GGA r²SCAN and the screened hybrid HSE06 each relaxed all the atoms, at a fixed lattice. The learned potential PET-MAD proposed the forms. Each defect is in its lowest held charge, and a group such as OH is whole unless a note says otherwise. A layer's band edges are calculated apart, in the same functional on a k-mesh, and lined up by the potential at its inner atoms. They are the bulk material's, and lack a thin layer's confinement, though a monolayer's are those of the lone sheet. A crystal's have r²SCAN's shift from spin–orbit coupling, which nothing else has, and a glass's lie in the tails of its bands. Against 10 measured activation energies of H₂'s reaction with dangling bonds and of the H's loss, with zero-point terms, HSE06 was 0.35 eV off on average (16% of their size). That missed our marks, but beat predicting no change between like cases. The others' mean misses were: HISS 0.36 eV (17%), r²SCAN 0.39 eV (18%). At the Si and Ge of a channel, its barriers counted from H₂ in the gas were on average 0.33 eV too low (21%), and its energies to free an H atom 0.48 eV too high (18%). Some of the measured barriers count from H₂ dissolved in the oxide, which could move that first error by 0.1 eV (6%) either way. Those are all in Si, SiGe, SiC or SiO₂, and no other material's, passivant's or step's energy was checked. r²SCAN's anharmonic X–H stretches were on average 2.6% from 12 measured ones, some of them on free surfaces. That failed our check, as it did no better between like cases than predicting no change. Against 10 measured levels of dangling bonds at Si and SiC under SiO₂, HSE06 was 0.58 eV off on average (28% of the gap). That failed our check, as it did no better between like cases than predicting no change. On Si its +1/0 levels were on average 0.31 eV too low (28%), and its 0/−1 levels 0.13 eV too high (12%). On SiC those of a C adatom over a second-layer C, which may not be the measured centre, were 2.01 eV too high (62%). Against 46 measured levels of main-group defects in bulk crystals, placed in the middle of such stacks' channels, HSE06 gave a value for 43, and was 0.13 eV off on average (7% of the gap). That missed our marks, but beat predicting no change between like cases. Against 24 measured levels of transition metals placed likewise, HSE06 was 0.18 eV off on average (13% of the gap). That passed our check. Against 9 measured levels in insulators, which are less surely assigned, HSE06 gave a value for 7, and was 0.54 eV off on average (8% of the insulator's calculated gap), mostly too low. That missed our marks, but beat predicting no change between like cases. Against 36 measured valence offsets at insulators, HSE06 was 0.73 eV off on average (36% of their size), mostly too low. That missed our marks, but beat predicting no change between like cases. HSE06's isotropic hyperfine couplings were a median of 22% from 9 measured ones. That missed our marks, but beat predicting no change between like cases."], "members": [{"member": "a dangling bond on Si, backed by three Si, at H114, 0.7 Å into the Si from interface 1, the upper (001) face of Si under HfSiO₄", "note": "The stack was built round an H atom at this site, so a larger passivant may have less room than one that was there as the insulator grew.", "HSE06": 5.47, "HISS": 5.59, "r²SCAN": 5.6}, {"member": "a dangling bond on Si, backed by three Si, at H126, 0.6 Å into the Si from interface 2, the lower (001) face of Si under HfSiO₄", "note": "The stack was built round an H atom at this site, so a larger passivant may have less room than one that was there as the insulator grew.", "HSE06": 5.65, "HISS": 5.76, "r²SCAN": 5.79}, {"member": "a dangling bond on Si, backed by two Si and one O, at H108, 0.7 Å into the Si from interface 1, the upper (001) face of Si under HfSiO₄", "note": "The stack was built round an H atom at this site, so a larger passivant may have less room than one that was there as the insulator grew.", "HSE06": 6.03, "HISS": 6.16, "r²SCAN": 6.17}, {"member": "a dangling bond on Si, backed by two Si and one O, at H120, 0.6 Å into the Si from interface 2, the lower (001) face of Si under HfSiO₄", "note": "The stack was built round an H atom at this site, so a larger passivant may have less room than one that was there as the insulator grew. Bare: In r²SCAN charge −1 lies 1.27 eV lower, by its relaxation alone, once the defect has moved to a site nearby, which isn't counted here.", "HSE06": 5.96, "HISS": 6.11, "r²SCAN": 6.1}], "agreement": {"margin": 0.05, "all methods": {"on_each_member's_sign": {"agree": 4, "disagree": 0}, "on_each_pair's_order": {"agree": 5, "disagree": 0, "too_close_to_tell": 1}}, "HISS against HSE06": {"on_each_member's_sign": {"agree": 4, "disagree": 0}, "on_each_pair's_order": {"agree": 5, "disagree": 0, "too_close_to_tell": 1}, "mean_difference": 0.127, "mean_absolute_difference_as_percent_of_the_mean_size": 2.2, "mean_absolute_difference_in_changes_between_members_as_percent_of_their_mean_size": 6.5}, "r²SCAN against HSE06": {"on_each_member's_sign": {"agree": 4, "disagree": 0}, "on_each_pair's_order": {"agree": 6, "disagree": 0}, "mean_difference": 0.137, "mean_absolute_difference_as_percent_of_the_mean_size": 2.4, "mean_absolute_difference_in_changes_between_members_as_percent_of_their_mean_size": 1.5}}}, {"quantity": "the energy that passivation takes up, in eV, with atoms exchanged with their elements and the Fermi level at mid-gap in Si", "methods_and_checks": ["Plane-wave PAW DFT, with waves that fade out about a cutoff of 510 eV and end at 561, the one k-point (¼, ¼, ¼) and 0.01 eV of Gaussian smearing. The meta-GGA r²SCAN and the screened hybrid HSE06 each relaxed all the atoms, at a fixed lattice. The learned potential PET-MAD proposed the forms. Each defect is in its lowest held charge, and a group such as OH is whole unless a note says otherwise. A layer's band edges are calculated apart, in the same functional on a k-mesh, and lined up by the potential at its inner atoms. They are the bulk material's, and lack a thin layer's confinement, though a monolayer's are those of the lone sheet. A crystal's have r²SCAN's shift from spin–orbit coupling, which nothing else has, and a glass's lie in the tails of its bands. Against 10 measured activation energies of H₂'s reaction with dangling bonds and of the H's loss, with zero-point terms, HSE06 was 0.35 eV off on average (16% of their size). That missed our marks, but beat predicting no change between like cases. The others' mean misses were: HISS 0.36 eV (17%), r²SCAN 0.39 eV (18%). At the Si and Ge of a channel, its barriers counted from H₂ in the gas were on average 0.33 eV too low (21%), and its energies to free an H atom 0.48 eV too high (18%). Some of the measured barriers count from H₂ dissolved in the oxide, which could move that first error by 0.1 eV (6%) either way. Those are all in Si, SiGe, SiC or SiO₂, and no other material's, passivant's or step's energy was checked. r²SCAN's anharmonic X–H stretches were on average 2.6% from 12 measured ones, some of them on free surfaces. That failed our check, as it did no better between like cases than predicting no change. Against 10 measured levels of dangling bonds at Si and SiC under SiO₂, HSE06 was 0.58 eV off on average (28% of the gap). That failed our check, as it did no better between like cases than predicting no change. On Si its +1/0 levels were on average 0.31 eV too low (28%), and its 0/−1 levels 0.13 eV too high (12%). On SiC those of a C adatom over a second-layer C, which may not be the measured centre, were 2.01 eV too high (62%). Against 46 measured levels of main-group defects in bulk crystals, placed in the middle of such stacks' channels, HSE06 gave a value for 43, and was 0.13 eV off on average (7% of the gap). That missed our marks, but beat predicting no change between like cases. Against 24 measured levels of transition metals placed likewise, HSE06 was 0.18 eV off on average (13% of the gap). That passed our check. Against 9 measured levels in insulators, which are less surely assigned, HSE06 gave a value for 7, and was 0.54 eV off on average (8% of the insulator's calculated gap), mostly too low. That missed our marks, but beat predicting no change between like cases. Against 36 measured valence offsets at insulators, HSE06 was 0.73 eV off on average (36% of their size), mostly too low. That missed our marks, but beat predicting no change between like cases. HSE06's isotropic hyperfine couplings were a median of 22% from 9 measured ones. That missed our marks, but beat predicting no change between like cases."], "members": [{"member": "a dangling bond on Si, backed by three Si, at H114, 0.7 Å into the Si from interface 1, the upper (001) face of Si under HfSiO₄", "note": "The stack was built round an H atom at this site, so a larger passivant may have less room than one that was there as the insulator grew.", "HSE06": -4.69, "HISS": -4.94, "r²SCAN": -4.74}, {"member": "a dangling bond on Si, backed by three Si, at H126, 0.6 Å into the Si from interface 2, the lower (001) face of Si under HfSiO₄", "note": "The stack was built round an H atom at this site, so a larger passivant may have less room than one that was there as the insulator grew.", "HSE06": -4.88, "HISS": -5.11, "r²SCAN": -4.93}, {"member": "a dangling bond on Si, backed by two Si and one O, at H108, 0.7 Å into the Si from interface 1, the upper (001) face of Si under HfSiO₄", "note": "The stack was built round an H atom at this site, so a larger passivant may have less room than one that was there as the insulator grew.", "HSE06": -5.25, "HISS": -5.51, "r²SCAN": -5.32}, {"member": "a dangling bond on Si, backed by two Si and one O, at H120, 0.6 Å into the Si from interface 2, the lower (001) face of Si under HfSiO₄", "note": "The stack was built round an H atom at this site, so a larger passivant may have less room than one that was there as the insulator grew. Bare: In r²SCAN charge −1 lies 1.27 eV lower, by its relaxation alone, once the defect has moved to a site nearby, which isn't counted here.", "HSE06": -5.18, "HISS": -5.47, "r²SCAN": -5.24}], "agreement": {"margin": 0.05, "all methods": {"on_each_member's_sign": {"agree": 4, "disagree": 0}, "on_each_pair's_order": {"agree": 5, "disagree": 0, "too_close_to_tell": 1}}, "HISS against HSE06": {"on_each_member's_sign": {"agree": 4, "disagree": 0}, "on_each_pair's_order": {"agree": 5, "disagree": 0, "too_close_to_tell": 1}, "mean_difference": -0.258, "mean_absolute_difference_as_percent_of_the_mean_size": 5.2, "mean_absolute_difference_in_changes_between_members_as_percent_of_their_mean_size": 9.6}, "r²SCAN against HSE06": {"on_each_member's_sign": {"agree": 4, "disagree": 0}, "on_each_pair's_order": {"agree": 6, "disagree": 0}, "mean_difference": -0.0575, "mean_absolute_difference_as_percent_of_the_mean_size": 1.2, "mean_absolute_difference_in_changes_between_members_as_percent_of_their_mean_size": 3.5}}}]}